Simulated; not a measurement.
{"formula": "HBr", "space_group": "Cmc2_1", "property": "Bader charges", "method": {"name": "r²SCAN+rVV10, with Bader's analysis of the density", "program": "our DFT code", "known_error": "In our tests on over 100 crystals, our DFT code's and VASP's mean charges of an element differed by 0.01 e in the median, and by about 0.3 e at most, in perchlorates, where our DFT code's match a calculation with all the electrons."}, "notes": ["A Bader charge is not an oxidation state: in a salt it's usually smaller, and in an alloy it also counts how the atoms share the space.", "Our own script averages the atoms' charges, and gives any maximum of the density on a bond between two like atoms of a non-metal or metalloid to those atoms.", "The remaining notes are on the crystal's structure and ground state.", "In a crystal of molecules, the gap in r²SCAN+rVV10 was typically 35 to 45% narrower than by G₀W₀ in our tests."], "structure": {"cell": {"a": 6.11, "b": 5.225, "c": 5.385}, "sites": [["H", "4a", 0, 0.0599, 0], ["Br", "4a", 0, 0.2573, 0.1896]], "relaxed_in": "r²SCAN+rVV10", "starting_structure": "a measured one, of the deuterated compound, from the Crystallography Open Database"}, "values": {"mean_charges_e": {"H": 0.2, "Br": -0.2}, "mean_basin_volumes_Å3": {"H": 5.3, "Br": 37.7}}, "ground_state": {"method": "r²SCAN+rVV10", "program": "our DFT code", "energy_above_hull_meV_per_atom": 0, "magnetic_order": "none"}, "notes_on_the_results": {"notes": ["The remaining notes are on the crystal's structure and ground state.", "Its volume ends 8% smaller than in the measured structure from which it began. The calculation leaves out thermal and zero-point expansion."]}, "run_times": {"this_property": ["Our DFT code, r²SCAN+rVV10 single point with Bader charges (4 atoms, 432 k-points): 10 s on 4 vCPUs (AMD EPYC)."]}}